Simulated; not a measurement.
{"formula": "Ti2GeSi", "space_group": "P2_1/m", "property": "a calculation that gave no result", "of": {"calculation": "a search for hops in a learned potential", "settings": {"ion": "Ti", "by": "vacancy"}}, "method": {"name": "a search for hops in a learned potential, for the crystal as relaxed in r²SCAN", "program": "UPET 0.3.1, and the DFT code"}, "structure": {"cell": {"a": 5.04, "b": 3.675, "c": 6.623, "beta": 90.23}, "sites": [["Ti", "2e", 0.126, 0.25, 0.1672], ["Ti", "2e", 0.3637, 0.25, 0.6872], ["Ge", "2e", 0.8379, 0.25, 0.5505], ["Si", "2e", 0.6421, 0.25, 0.043]], "relaxed_in": "r²SCAN", "starting_structure": "an ordered model of a disordered alloy, made by putting other elements into a structure from the Materials Project or the Crystallography Open Database and relaxing it with the learned potential PET-OMat"}, "ground_state": {"method": "r²SCAN", "program": "dft", "energy_above_hull_meV_per_atom": 15, "magnetic_order": "none"}, "notes_on_the_results": {"notes": ["No barrier is given for Ti by vacancies, since the lowest path that was found between Ti's own sites needs a hop of 3.14 Å, while Ge's lie 2.56 Å from them, so that a cycle of jumps through those, which isn't tried, may be lower. So DFT had no sound path to calculate. The search ran in the learned potential PET-MAD, in a supercell of 64 atoms that repeats every 10.1 Å, with the crystal's lattice held. The vacancy and its saddles were then relaxed again in a cell of 320 atoms (16.7 Å), whose energies are given. The vacancy is lowest at Ti2. It is 0.48 eV higher at Ti1. Energies are counted from the vacancy's lowest form. The vacancy's lowest hops are one from Ti1 to Ti1, of 3.14 Å, with its saddle at 3.03 eV; one from Ti2 to Ti1, of 3.23 Å, at 3.18 eV; one from Ti2 to Ti2, of 3.38 Å, at 3.58 eV; one from Ti2 to Ti1, of 3.30 Å, at 3.60 eV; one from Ti2 to Ti1, of 3.40 Å along [1 0 −2], at 4.09 eV. Of 11 candidate hops, 7 were followed to a saddle. As the potential relaxes them, without DFT, the hops that it followed to a saddle cross the crystal along b at 3.03 eV, which fails a check and may be far off. That figure doesn't count as a value. Every barrier, place, length and energy here, but the perfect crystal's, comes from structures that the learned potential relaxed and DFT didn't. Within one search, any second potential only recalculates the energies, with no atom moved, and its figures aren't given here."]}, "run_times": {"this_calculation": ["The learned potential PET-MAD, relaxations and nudged elastic bands for a vacancy's hops (63 atoms, at least 7 paths, minima and saddles relaxed again with 319 atoms): 3.1 min on 16 vCPUs (AMD EPYC)."]}}